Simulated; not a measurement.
{"formula": "La4AgC", "space_group": "C2/c", "property": "electric field gradients and quadrupole couplings", "method": {"name": "r²SCAN", "program": "dft", "known_error": "In our tests on 74 crystals, 83 quadrupole couplings of various elements lay typically 10% from the measured ones, and within 25% four times in five, though small ones can be far off."}, "notes": ["The gradients are for atoms at rest. Vzz is the tensor's principal value of largest size. A coupling is the size of eQVzz/h, for the isotope's tabulated quadrupole moment Q (Stone, IAEA, INDC(NDS)-0833, 2021). A site's number counts its element's sites in the structure's order."], "caution": "Some of these results are doubtful; see the notes after them.", "structure": {"cell": {"a": 8.55, "b": 14.883, "c": 6.513, "beta": 119.66}, "sites": [["La", "8f", 0.1291, 0.2002, 0.128], ["La", "8f", 0.2236, 0.0472, 0.6823], ["Ag", "4e", 0, 0.6174, 0.25], ["C", "4e", 0, 0.0734, 0.25]], "relaxed_in": "r²SCAN", "starting_structure": "a calculated one from the Alexandria database"}, "values": {"sites": {"La1": {"Vzz_1e21_V_per_m2": -14.5, "asymmetry": 0.9, "Vzz_axis": "at 32° to its shortest bond (to C)", "isotope": "139La", "quadrupole_coupling_size_MHz": 72.1, "highest_NQR_line_MHz": 14.1}, "La2": {"Vzz_1e21_V_per_m2": 14.8, "asymmetry": 0.75, "Vzz_axis": "at 88° to its shortest bond (to C)", "isotope": "139La", "quadrupole_coupling_size_MHz": 73.8, "highest_NQR_line_MHz": 14.9}, "Ag": {"Vzz_1e21_V_per_m2": -5.87, "asymmetry": 0.39}, "C": {"Vzz_1e21_V_per_m2": -0.79, "asymmetry": 0.02}}}, "ground_state": {"method": "r²SCAN", "program": "dft", "energy_above_hull_meV_per_atom": 80, "magnetic_order": "none"}, "notes_on_the_results": {"notes": ["At Ag and C, a coarser mesh of k-points may change the gradient by up to a quarter, or by 0.04 × 10²¹ V/m² where it is small.", "Where the asymmetry is near 1, Vzz's sign and axis say little."]}, "run_times": {"this_property": ["r²SCAN single point with electric field gradients, 2 runs (12 atoms): 15 s (288 k-points) and 48 s (576 k-points) on 16 vCPUs."]}}